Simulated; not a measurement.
{"formula": "SnGeSe2", "space_group": "P2_1/m", "property": "optical response and colour of a metal", "method": {"name": "r²SCAN+rVV10", "program": "dft", "known_error": "In our tests on 21 metals, its reflectance near 633 nm missed the measured one by 4 percentage points in the median, but by 19 to 28 in copper, TiN and AuAl₂, and in an earlier test by 38 in VN."}, "notes": ["The spectrum is that of independent particles, without local fields or spin–orbit coupling. The free electrons' damping isn't calculated, but taken as 0.1 eV. The transitions between bands are smeared by 0.1 eV, and their lifetimes, which would smooth peaks and dips, are left out.", "A reflectance is a flat surface's at normal incidence, and the colour is that of its mirror reflection in daylight. They and ε are means over polarisations. The film is free-standing and has that mean ε, and the sunlight is AM1.5G. The sphere is far smaller than the wavelength, and a value for a range is a mean over photon energy."], "caution": "Some of these results are doubtful; see the notes after them.", "values": {"unscreened_plasma_energy_of_free_electrons_eV": null, "polarisation_of_plasmon_and_onset": "none, as they are those of the mean ε", "lowest_plasmon_eV": null, "interband_onset_eV": null, "reflectance_percent": {"450 nm": 63, "550 nm": 63, "633 nm": 61, "650 nm": 61}, "permittivity_at_633_nm": {"ε1": 17, "ε2": 42}, "interband_ε2": {"0.5 eV": 5.9, "0.75 eV": 10, "1 eV": 16, "1.25 eV": 24, "1.5 eV": 31, "2 eV": 42, "3 eV": 23, "5 eV": 4.4}, "colour_CIELAB": {"L*": 84, "a*": -2, "b*": 0, "C*": 2}, "sunlight_absorbed_by_an_opaque_piece_percent": 40, "daylight_through_a_10_nm_film_percent": 9, "width_of_hyperbolic_range_eV": 0.0, "absorption_of_a_small_sphere_in_water_um2_per_um3": {"400 to 700 nm": 7.9, "700 to 1350 nm": 1.7}, "mean_interband_ε2_from_800_to_2500_nm": 18}, "structure": {"cell": {"a": 7.085, "b": 4.08, "c": 7.252, "beta": 109.1}, "sites": [["Sn", "2e", 0.2338, 0.25, -0.0106], ["Ge", "2e", 0.7264, 0.25, 0.4942], ["Se", "2e", 0.0023, 0.25, 0.2528], ["Se", "2e", 0.4904, 0.25, 0.7199]], "relaxed_in": "r²SCAN+rVV10", "starting_structure": "a calculated one from the Alexandria database"}, "ground_state": {"method": "r²SCAN+rVV10", "program": "dft", "energy_above_hull_meV_per_atom": 68, "magnetic_order": "none"}, "notes_on_the_results": {"notes": ["In this method it is a semimetal, whose few free carriers depend on how the Fermi level is smeared. Their plasma energy comes out about 0.1 eV, which is too rough to count as a value, and the plasmon gets none either.", "Up to 8 eV, the mean ε₂ of the transitions between bands has a local peak of 43 at 2.1 eV. It is already over 1 at 0.3 eV, the lowest energy that is looked at, so no onset is given.", "At 633 nm, depending on the polarisation, the reflectance runs from 60 to 62%, a contrast of 3 points by the unrounded values.", "The absorption of a small sphere of it in water has no strong, clear peak between 0.5 and 5 eV, but rises to 105 μm² per μm³ by 5 eV. The sphere's plasmon needs ε₁ near −3.5 and a small ε₂.", "From 2.30 eV to 2.40 eV, ε₁ is negative for one polarisation and positive for another. But to count as hyperbolic it has to be larger in size than ε₂ in both, and no such range is 0.05 eV wide. Within that stretch it comes nearest at 2.36 eV, where ε is −4.0 + 41i along b and 4.9 + 45i at 24° from a.", "The remaining notes are on the crystal's structure and ground state.", "Started from a learned potential's guess instead, DFT relaxes the crystal into another form, with space group P2_1/m and 24.98 Å³ per atom, which is 21 meV per atom lower.", "Another structure of this formula, one from the Materials Project in space group Pmc2_1, lies 47 meV per atom below the crystal.", "The ground state's bands, in r²SCAN+rVV10, touch or overlap only slightly, and that functional can close a real gap."]}, "run_times": {"this_property": ["r²SCAN+rVV10 single point with independent-particle optics (8 atoms, 168 k-points, 84-point k-mesh for the optics, 116 bands, k·p interpolation between the k-points): 65 s on 4 vCPUs (AMD EPYC)."]}}